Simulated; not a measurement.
{"formula": "InCrS2", "space_group": "Cm", "property": "magnetocrystalline anisotropy and orbital moments", "method": {"name": "r²SCAN with spin–orbit coupling, in the projected form, by second variation, without the spins' canting", "program": "dft", "known_error": "On insulators with first-row d³ or high-spin d⁵ ions in our tests, it missed the measured anisotropy by up to 0.35 meV per magnetic atom. On eight of those in the DFT code, second variation missed by up to 0.13 meV, which was half of that crystal's measured value, and gave the wrong sign for one with a tiny anisotropy. r²SCAN has no unique form for spins that can tilt. On 60 random magnets with small cells, in the DFT code but with older PAW data and coarser k-meshes, the spin–orbit part in its multicollinear form, which we trust less, differed from the projected form's by a median of 21%, and had the other sign for 6."}, "notes": ["The remaining notes are on the crystal's structure and ground state.", "r²SCAN can choose the wrong magnetic order, or give one to a crystal that really has none."], "caution": "Some of these results are doubtful; see the notes after them.", "structure": {"cell": {"a": 16.501, "b": 3.536, "c": 5.983, "beta": 96.98}, "sites": [["In", "2a", 0, 0, 0], ["In", "2a", 0.4068, 0, 0.5114], ["Cr", "2a", 0.2019, 0, 0.4329], ["Cr", "2a", 0.7093, 0, 0.9579], ["S", "2a", 0.1309, 0, 0.7614], ["S", "2a", 0.2907, 0, 0.1429], ["S", "2a", 0.6199, 0, 0.2478], ["S", "2a", 0.7835, 0, 0.6324]], "relaxed_in": "r²SCAN", "starting_structure": "a calculated one from the Alexandria database"}, "values": {"anisotropy_constant_MJ_per_m3": 0.1, "anisotropy_energy_meV_per_magnetic_atom": 0.056, "easy_axis": "b", "hard_axis": "[0.03 0 1]", "direction_is_clear_of_the_known_error": false, "orbital_moments_μB": {"spins along b": {"Cr1": -0.016, "Cr2": -0.019}, "spins along [1 0 0.14]": {"Cr1": -0.016, "Cr2": -0.016}}}, "ground_state": {"method": "r²SCAN", "program": "dft", "energy_above_hull_meV_per_atom": 32, "magnetic_order": "antiferromagnetic"}, "notes_on_the_results": {"notes": ["In the calculated order, spins are opposed in all of the Cr1–Cr2 pairs at 3.36 Å and in none of the Cr1–Cr1 pairs at 3.54 Å. An element's sites are numbered as they come in the structure. The real crystal's pattern can be another.", "Spin–orbit coupling is added to the collinear state by second variation. In r²SCAN the spin moments within atomic spheres are Cr1 ±2.71, Cr2 ±2.70, S1 ±0.06, S4 ±0.06 μB. Without spin–orbit coupling, and on a rough k-mesh, the gap is about 1.1 eV.", "The easiest direction comes out as b. Spins along [1 0 0.14] cost 0.056 meV per magnetic atom more, and along [0.03 0 1], the hardest, 0.058. The barrier between the first two is K = 0.104 MJ/m³. In our tests on insulators semilocal functionals have missed by as much as this K, so which direction is easiest is in some doubt.", "In meV per magnetic atom, the energy along [1 0 0.14] less that along b is made of +0.0295 from spin–orbit coupling in second variation and +0.0269 from the dipolar fields between the atoms (without a sample's shape). Half the change in each element's spin–orbit energy is In +0.0099, Cr +0.0190, S +0.0012. That splits what two elements cause together equally between them, and would add up to the first part if second order were exact.", "Orbital moments are means over a site's atoms, projected on orthogonalised (Löwdin) atomic orbitals, in second variation, and positive where parallel to the atom's spin.", "The dipolar part is summed over the spin density of the run without spin–orbit coupling. It leaves out each atom's field on itself, taking an atom to be all the points that lie nearest to it. With touching spheres as the atoms, it would be +0.0260 meV per magnetic atom, in place of +0.0269.", "In its projected form, r²SCAN sees the spin density only along the direction that is being tested, so a tilt of the spins away from that direction has no exchange field. Symmetry lets the spins cant when they lie along some of these directions. The projected form leaves out the energy of that canting, which can exceed the whole anisotropy, and reverse its sign. Second variation in the multicollinear form, which includes canting but can also give an ion a false anisotropy, above all one of spin ½, would make the whole energy along [1 0 0.14] less that along b +0.046 meV per magnetic atom, in place of +0.056.", "The finest k-mesh has 320 points, with a smearing of 0.05 eV. The directions are compared by their free energies at that smearing. The PAW data and the cutoff, of 528 eV, are the defaults of the DFT code.", "The anisotropy is for 0 K, and includes the dipolar energy. We haven't tested the orbital moments against measurements. The anisotropy belongs to the distorted crystal, and can be quite different in space group R3m, with which the relaxation began.", "The remaining notes are on the crystal's structure and ground state.", "The crystal's relaxation began in space group R3m with 4 atoms in the primitive cell, and didn't keep that symmetry.", "Without a U, the gap in r²SCAN of a compound with moments on an open d shell can be several times too narrow."]}, "run_times": {"this_property": ["r²SCAN single point (16 atoms, 40 k-points, spin-polarised): 22 s on 4 vCPUs (Intel Xeon).", "NumPy and SciPy, dipolar sum over the spin density: 8 s on 4 vCPUs (Intel Xeon).", "r²SCAN single point with force-theorem magnetic anisotropy, continued from the converged state, 3 runs (16 atoms, 40 k-points, spin-polarised): from 98 s to 6.3 min (320-point k-mesh for the non-self-consistent bands) on 4 vCPUs (Intel Xeon), summing to 12 min.", "Together these used 51 vCPU-minutes."]}}